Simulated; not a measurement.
{"formula": "BaZn2(AsO4)2", "space_group": "R-3", "property": "lattice thermal conductivity", "of": {"temperature_K": 300}, "method": {"name": "the phonons' Boltzmann equation with three-phonon, four-phonon and isotope scattering, and wave-like tunnelling between branches, on forces from r²SCAN", "program": "The DFT code, phono3py 4.13 and FourPhonon 1.3, with our own scripts for the force constants", "known_error": "In our test of r²SCAN near 300 K on 44 crystals that are bonded in three dimensions, it lay typically 13% above single crystals' measured values and 50% above polycrystals', and one in ten was off by a factor of 2."}, "notes": ["The crystal is taken as perfectly ordered, and any mixing of its elements on one kind of site, as in a solid solution, would usually lower the conductivity, and greatly if their masses differ widely.", "The conductivity is a mean over directions, for the perfect lattice as it is at 0 K, whether or not that survives to this temperature.", "The force constants were fitted to the forces in 108 randomly displaced supercells, with Born charges found by perturbation theory with r²SCAN.", "The strongest bonds set the cubic forces' share, which says little of a loosely held atom.", "The carriers' medians are weighted by the heat that each mode carries, and that of the free path needn't be the product of the other two. These medians follow whichever modes still carry the heat, so more scattering can raise them.", "The carriers' speed along a direction is only its part that way, and the figures that name no direction are of the mean.", "Branches are counted from the lowest at each wavevector.", "The phonons' mesh has 729 wavevectors, and a listed mode's share of the heat is that of all its equivalent wavevectors together. The modes nearest Γ also stand for the longer waves that the mesh misses, so their shares, and those of the lowest frequencies, depend on the mesh.", "Tunnelling between branches is in the conductivity, and is left out of the shares of the heat and of the medians.", "An element's sites are numbered in the order in which the structure lists them.", "Wavevectors q are in the reciprocal axes of the conventional cell.", "The remaining notes are on the crystal's structure and ground state.", "The gap in r²SCAN is typically 20 to 30% too narrow, by our tests."], "values": {"conductivity_W_per_m_K": 2.3, "conductivity_by_axis_W_per_m_K": {"a": 2.7, "b": 2.7, "c": 1.4}, "isotopically_pure_conductivity_W_per_m_K": 2.3, "conductivity_in_100_nm_grains_W_per_m_K": 1.9, "conductivity_by_axis_within_one_100_nm_grain_W_per_m_K": {"a": 2.3, "b": 2.3, "c": 1.1}, "frequency_below_which_heat_is_carried_in_100_nm_grains_cm-1": {"50%": 59, "90%": 215}, "percent_of_heat_by_the_lowest_three_branches_in_100_nm_grains": 58, "lattice_thermal_diffusivity_mm2_per_s": 0.94, "isochoric_heat_capacity_MJ_per_m3_K": 2.41, "heat_carriers": {"median_free_path_nm": 14, "median_speed_km_per_s": 2.4, "median_lifetime_ps": 6.1, "percent_of_heat_capacity_that_carries_half_the_heat": 1.0}, "heat_carriers_along_the_best_direction": {"median_speed_km_per_s": 1.9, "median_lifetime_ps": 6.0, "percent_of_heat_capacity_that_carries_half_the_heat": 0.63}, "heat_carriers_along_the_worst_direction": {"median_speed_km_per_s": 1.5, "median_lifetime_ps": 8.4, "percent_of_heat_capacity_that_carries_half_the_heat": 0.37}, "frequency_below_which_heat_is_carried_cm-1": {"50%": 51, "90%": 190}, "percent_of_heat_by_frequency_cm-1": {"0 to 50": 49, "50 to 100": 25, "100 to 150": 12, "150 to 200": 5, "200 to 250": 3, "250 to 300": 0, "300 to 350": 1, "over 350": 5}, "percent_of_heat_by_branch": {"1": 21, "2": 20, "3": 24, "4": 3, "5": 4, "6": 7, "7 to 39": 21}, "modes_that_carry_the_most_heat": [{"branch": 3, "at": "q = (1/9, 0, 0)", "equivalent_wavevectors": 6, "frequency_cm-1": 48, "speed_km_per_s": 5.1, "lifetime_ps": 13, "percent_of_heat": 7.4}, {"branch": 3, "at": "q = (1/9, 0, 1/3)", "equivalent_wavevectors": 6, "frequency_cm-1": 49, "speed_km_per_s": 4.8, "lifetime_ps": 11, "percent_of_heat": 4.4}, {"branch": 2, "at": "q = (1/9, 0, 0)", "equivalent_wavevectors": 6, "frequency_cm-1": 27, "speed_km_per_s": 3.1, "lifetime_ps": 18, "percent_of_heat": 3.7}, {"branch": 3, "at": "q = (0, 1/9, 1/3)", "equivalent_wavevectors": 6, "frequency_cm-1": 52, "speed_km_per_s": 4.9, "lifetime_ps": 8.4, "percent_of_heat": 3.5}, {"branch": 2, "at": "q = (0, 1/9, 1/3)", "equivalent_wavevectors": 6, "frequency_cm-1": 27, "speed_km_per_s": 2.8, "lifetime_ps": 20, "percent_of_heat": 2.8}, {"branch": 1, "at": "q = (1/9, 0, 0)", "equivalent_wavevectors": 6, "frequency_cm-1": 21, "speed_km_per_s": 2.5, "lifetime_ps": 15, "percent_of_heat": 2.1}, {"branch": 3, "at": "q = (0, 0, 1/3)", "equivalent_wavevectors": 2, "frequency_cm-1": 16, "speed_km_per_s": 3.3, "lifetime_ps": 54, "percent_of_heat": 2.1}, {"branch": 2, "at": "q = (1/9, 0, 1/3)", "equivalent_wavevectors": 6, "frequency_cm-1": 31, "speed_km_per_s": 3.1, "lifetime_ps": 12, "percent_of_heat": 2.0}], "heat_capacity_weighted_anharmonic_linewidth_percent_of_frequency": 3.3, "cubic_forces_at_classical_thermal_displacements_percent_of_harmonic": 16, "four_phonon_percent_of_heat_carrying_phonons_scattering": 10, "tunnelling_percent_of_conductivity": 15}, "structure": {"cell": {"a": 5.017, "c": 23.464}, "sites": [["Ba", "3a", 0, 0, 0], ["Zn", "6c", 0, 0, 0.1715], ["As", "6c", 0, 0, 0.4252], ["O", "6c", 0, 0, 0.3544], ["O", "18f", -0.0034, 0.3466, 0.7815]], "relaxed_in": "r²SCAN", "starting_structure": "a calculated one from the Open Quantum Materials Database"}, "ground_state": {"method": "r²SCAN", "program": "dft", "energy_above_hull_meV_per_atom": 13, "magnetic_order": "none"}, "notes_on_the_results": {"notes": ["The conductivity would be 10% higher without four-phonon scattering, and unchanged in the relaxation-time approximation.", "Our own correction for the longest sound waves, which phono3py's mesh samples poorly, gives 11% of the conductivity.", "The grains' walls are taken to scatter every phonon. The conductivity in grains includes 0.35 W/(m K) of tunnelling, which was calculated again with the walls' scattering added to the modes' widths. The values by axis within one grain include tunnelling.", "Tunnelling isn't calculated again for the mean values without four-phonon scattering and with one isotope of each element, but is held at 0.35 W/(m K).", "By the fitted force constants, the lowest optical mode at Γ is 76 cm⁻¹, moving the atoms mostly perpendicular to c, with 73% of its kinetic energy on Ba and 13% on Zn; and the lowest mode of the waves that double the cell, at q = (0, 0, 3/2), is 51 cm⁻¹, moving the atoms mostly perpendicular to c, with 40% of its kinetic energy on Zn, 31% on As and 28% on O (27% on O2). A mode can be low because its atoms are heavy, so these shares needn't show which atom is held most loosely.", "A separate calculation of its harmonic spectrum, by frozen waves, found no imaginary mode at its own wavevectors.", "The remaining notes are on the crystal's structure and ground state.", "The crystal lies 13 meV per atom above another structure of this formula, a measured one (COD 9004481) in space group P2_1/c."]}, "run_times": {"this_property": ["Drawing of randomly displaced supercells: 2 s on 4 vCPUs (Intel Xeon).", "r²SCAN single point, 56 runs: from 11 s (39 atoms, 2×2×2 k-mesh) to 37 s (39 atoms, 12 k-points) on 4 vCPUs, summing to 20 min.", "r²SCAN single point, 56 runs: from 5 s (52 atoms, 2×2×2 k-mesh) to 30 s (65 atoms, 6 k-points) on 16 vCPUs, summing to 10 min.", "r²SCAN DFPT permittivity and Born charges with their ground state (13 atoms, 64 k-points, further k-points of its own for the field's response): 15 s on 16 vCPUs (Intel Xeon).", "phono3py and FourPhonon, phonon Boltzmann transport with three-phonon scattering and randomly sampled four-phonon processes, after a fit of force constants to given forces (13 atoms, 729 three-phonon q-points): 4.7 min on 16 vCPUs (AMD EPYC).", "Together these used 5.3 vCPU-hours."]}}